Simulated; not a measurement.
{"formula": "AgCdInS3", "space_group": "Cm", "property": "point defect", "of": {"defect": "Mn on In's site"}, "method": {"name": "HSE06 supercell at one k-point, with the atoms held where r²SCAN+rVV10 left them after a search in PBEsol, and corrected for its size", "program": "VASP 6.6.1, with our DFT code for the band gap and the permittivities, and pydefect 0.10.1 for the correction", "known_error": "Twelve levels of V to Ni in five semiconductors, none an oxide or halide, lay 0.2 eV too near the valence band on average and up to 0.75."}, "notes": ["Charges from +4 to −2 were calculated, in a supercell of 48 atoms whose images lie 10.0 Å apart. There, at one mean-value k-point, away from Γ, VASP relaxed 40 defect structures with PBEsol, and then, with r²SCAN+rVV10, the best at each charge that the defect held. A relaxation stops, often at its first step in the second functional, once it is predicted to gain under 4 meV more in the first or 8 meV in the second, and that gain is counted. One that runs out of steps may have up to 50 meV left. The size correction (after Kumagai and Oba) uses a static permittivity of 9.2 to 10.3 by axis.", "Where Mn has a partly filled d or f shell, its levels are less sure, since its structures and spins come from semilocal functionals, and a hybrid too can misplace such a shell.", "Only the nearest neighbours are listed, so longer bonds may be left out.", "The remaining notes are on the crystal's structure and ground state.", "r²SCAN+rVV10 puts Cu's and Ag's filled d levels too high, so such a compound's gap is typically 0.6 to 1.1 eV too narrow, and can close."], "caution": "Some of these results are doubtful; see the notes after them.", "values": {"host_band_gap_eV": 1.25, "stable_charges": [0, -1], "further_charges_may_be_stable": true, "transition_levels": [{"charges": "0/-1", "above_valence_band_eV": null, "below_conduction_band_eV": null}]}, "structure": {"cell": {"a": 13.647, "b": 4.076, "c": 5.87, "beta": 115.59}, "sites": [["Ag", "2a", 0, 0, 0], ["Cd", "2a", 0.3358, 0, 0.3373], ["In", "2a", 0.6627, 0, 0.6511], ["S", "2a", 0.167, 0, 0.9073], ["S", "2a", 0.5004, 0, 0.2547], ["S", "2a", 0.829, 0, 0.5848]], "relaxed_in": "r²SCAN+rVV10", "starting_structure": "a calculated one, made by putting other elements into a structure from the Materials Project or the Crystallography Open Database and relaxing it with the learned potential PET-OMat"}, "ground_state": {"method": "r²SCAN+rVV10", "program": "our DFT code", "energy_above_hull_meV_per_atom": 20, "magnetic_order": "none"}, "notes_on_the_results": {"notes": ["VASP then ran HSE06 on three of the defect's structures and on the perfect cell, with the atoms held. Those are the states that were stable in r²SCAN or might become so, with any other spin that lay lowest in PBEsol but that neither of the two could hold, and the hybrid hasn't tested any other charge. The valence-band top is the perfect cell's highest level, moved by r²SCAN's step from its k-point to the true top, and the gap of 1.3 eV is HSE06's by our DFT code.", "As the Fermi level rises through the gap, the defect's charge goes from 0 to −1. (0/−1) isn't settled: at a charge of 0, a further hole may well be held like the one before it, but this method can't show by how much. It isn't known whether the defect can turn positive.", "Counting from the valence-band top, the study from r²SCAN+rVV10's energies, in the same gap, has (0/−1) at 0.39 eV.", "At a charge of −1, with five unpaired electrons and 97% of the atoms' spin on one Mn, it has 4 S at 2.34 to 2.44 Å, where In had 4 S at 2.42 to 2.52 Å.", "In HSE06 some of the charge is in a band at a charge of +4, so that state is left out.", "These further numbers aren't settled. By HSE06's own states, at +4, 0 and −1, (0/−1) lies 0.01 eV inside the valence band."]}, "run_times": {"this_property": ["Our DFT code, r²SCAN single point, 2 runs (6 atoms): 6 s (64 k-points) and 18 s (243 k-points) on 4 vCPUs (Intel Xeon).", "Our DFT code, r²SCAN single point with band energies, 2 runs (6 atoms, 144 k-points): 10 s (bands at 10 k-points) and 29 s (bands at 283 k-points) on 4 vCPUs (Intel Xeon).", "Our DFT code, HSE06 single point with band energies (6 atoms, 135 k-points, bands at 1 k-point): 2.4 min on 16 vCPUs (Intel Xeon).", "Our DFT code, r²SCAN single point with band energies (6 atoms, 135 k-points, bands at 4 k-points): 5 s on 4 vCPUs (Intel Xeon 6975P-C).", "Our DFT code, r²SCAN DFPT Γ-point phonons, permittivity and Born charges with their ground state (6 atoms, 243 k-points, further k-points of its own for the field's response): 7 s on one H100 GPU.", "pydefect, finite-size charge corrections, 43 runs: 1 to 3 s each on 4 vCPUs, summing to 98 s.", "Its runs, timed or not, include those on the perfect crystal, and the semilocal search for the defect's structures."]}}